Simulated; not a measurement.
{"formula": "NbSbO4", "space_group": "Pna2_1", "property": "point defect", "of": {"defect": "interstitial Nb"}, "method": {"name": "DD-RSH-CAM supercell at one k-point, with the atoms held where r²SCAN left them after a search in PBEsol, and corrected for its size", "program": "VASP 6.6.1, with our DFT code for the band gap and the permittivities, and pydefect 0.10.1 for the correction"}, "notes": ["Charges from +5 to −3 were calculated, in a supercell of 96 atoms whose images lie 11.1 Å apart. There, at one mean-value k-point, away from Γ, VASP relaxed 26 defect structures with PBEsol, and then, with r²SCAN, the best at each charge that the defect held. A relaxation stops, often at its first step in the second functional, once it is predicted to gain under 4 meV more in the first or 8 meV in the second, and that gain is counted. One that runs out of steps may have up to 50 meV left. The size correction (after Kumagai and Oba) uses a static permittivity of 28 to 127 by axis.", "Each charge's spin was chosen at a k-point that splits degenerate levels, and in PBEsol unless another came close there, so a higher one may be the true one. Only its likeliest places were calculated, so a lower one may have been missed. Only the nearest neighbours are listed, so longer bonds may be left out.", "The remaining notes are on the crystal's structure and ground state.", "The gap in r²SCAN is typically 20 to 30% too narrow, by our tests."], "caution": "Some of these results are doubtful; see the notes after them.", "structure": {"cell": {"a": 5.567, "b": 4.93, "c": 11.915}, "sites": [["Nb", "4a", 0.1066, 0.014, 0], ["Sb", "4a", 0.0405, 0.4521, 0.253], ["O", "4a", 0.0768, 0.7025, 0.4361], ["O", "4a", 0.138, 0.2188, 0.5373], ["O", "4a", 0.1474, 0.8343, 0.8359], ["O", "4a", 0.1729, 0.1667, 0.1462]], "relaxed_in": "r²SCAN", "starting_structure": "a measured one from the Crystallography Open Database"}, "values": {"host_band_gap_eV": 4.3, "stable_charges": [5, 4, 0, -1], "transition_levels": [{"charges": "+5/+4", "above_valence_band_eV": 2.9, "below_conduction_band_eV": 1.4}, {"charges": "+4/0", "above_valence_band_eV": 3.05, "below_conduction_band_eV": 1.25}, {"charges": "0/-1", "above_valence_band_eV": 3.52, "below_conduction_band_eV": 0.77}]}, "ground_state": {"method": "r²SCAN", "program": "our DFT code", "energy_above_hull_meV_per_atom": 0, "magnetic_order": "none"}, "notes_on_the_results": {"notes": ["VASP then ran DD-RSH-CAM on seven of the defect's structures and on the perfect cell, with the atoms held. Those are the states that were stable in r²SCAN or might become so, with any other spin that lay lowest in PBEsol but that neither of the two could hold, and the hybrid hasn't tested any other charge. The valence-band top is the perfect cell's highest level, moved by r²SCAN's step from its k-point to the true top, and the gap of 4.3 eV is DD-RSH-CAM's by our DFT code. These values leave out spin–orbit coupling, which narrows the ground state's gap by 0.02 eV. DD-RSH-CAM's share of exact exchange falls from 100% at short range to 18% at long range, which is the inverse of the crystal's electronic permittivity, and is half way between at 0.4 Å. Where a band edge is made of d levels whose shell isn't full, DD-RSH-CAM's gap can be far too wide: by 1 to 3 eV in the monoxides from MnO to NiO (Liu et al., 2020, J. Phys.: Condens. Matter 32, 015502). In our tests it is 0.7 eV too wide in TiO₂, whose shell is empty, and in LiCoO₂, whose cobalt has no moment, it is 6.5 eV where HSE06 gives 4.2.", "As the Fermi level rises through the gap, the defect's charge goes from +5 to +4, then 0, then −1. (+5/+4) lies 2.90 eV above the valence-band top and 1.40 eV below the conduction-band bottom. (+4/0) lies 3.05 eV above the valence-band top and 1.25 eV below the conduction-band bottom. It takes more than one electron at once (negative U), and there the charge +3 lies 0.28 eV higher, +2 lies 0.29 eV higher and +1 lies 0.49 eV higher. (0/−1) lies 3.52 eV above the valence-band top and 0.77 eV below the conduction-band bottom.", "Counting from the valence-band top, the study from r²SCAN's energies, in HSE06's gap of 3.7 eV, has (+5/0) at 2.61 eV; (0/−1) at 2.97 eV. That puts (+5/0) 1.12 eV and (0/−1) 0.76 eV below HSE06's conduction-band bottom.", "At a charge of +4, with one unpaired electron and 75% of the atoms' spin on one Nb, it has 5 O at 1.91 to 2.07 Å, and one Sb atom has moved 1.1 Å away from it. At a charge of +5, it has 5 O at 1.90 to 2.04 Å, and one Sb atom has moved 1.1 Å away from it. At a charge of 0, with one unpaired electron and 69% of the atoms' spin on one Nb, it has 4 O at 1.95 to 2.15 Å, and one Sb atom has moved 1.0 Å away from it. At a charge of −1, it has 4 O at 2.01 to 2.21 Å, and one Sb atom has moved 0.9 Å away from it.", "At a charge of +5, DD-RSH-CAM leaves a force of 1.7 eV/Å, net of any in the perfect cell, on an atom, so that state might gain up to some tenths of an eV by relaxing.", "Where Nb has a partly filled d or f shell, its levels are less sure, since its structures and spins come from semilocal functionals, and a hybrid too can misplace such a shell. At a charge of +5 the correction for the cell's size is 0.9 eV. It takes the charge as a point, and hasn't been tested here at so high a charge, so what rests on that state is less sure than usual."], "on_the_method": {"known_error": "This sort of defect wasn't checked systematically, but donors' levels deeper than 0.1 eV were 0.4 eV from measured ones on average, and anion vacancies' 0.2 eV."}}, "run_times": {"this_property": ["Our DFT code, r²SCAN DFPT permittivity and Born charges with their ground state (24 atoms, 24 k-points, further k-points of its own for the field's response): 39 s on 16 vCPUs (AMD EPYC).", "Our DFT code, RPA@r²SCAN dielectric matrix at one q-point with its ground state (24 atoms, 4 k-points, 1,364 empty bands, 150 eV screening cutoff): 2.0 min on 16 vCPUs (AMD EPYC).", "Our DFT code, DD-RSH-CAM single point (24 atoms, 24 k-points): 1.8 min on 16 vCPUs (AMD EPYC).", "Our DFT code, DD-RSH-CAM's screened stand-in single point with band energies (24 atoms, 24 k-points, bands at 1 k-point): 1.9 min on 16 vCPUs (AMD EPYC).", "Our DFT code, r²SCAN single point (24 atoms, 24 k-points): 15 s on 4 vCPUs (AMD EPYC).", "Our DFT code, HSE06 single point (24 atoms, 24 k-points): 84 s on 16 vCPUs (AMD EPYC).", "Our DFT code, HSE06 single point with band energies (24 atoms, 24 k-points, bands at 1 k-point): 95 s on 16 vCPUs (AMD EPYC).", "Our DFT code, r²SCAN single point with band energies (24 atoms, 64 k-points, bands at 4 k-points): 27 s on 4 vCPUs (AMD EPYC).", "Our DFT code, r²SCAN DFPT Γ-point phonons, permittivity and Born charges with their ground state (24 atoms, 24 k-points, further k-points of its own for the field's response): 3.2 min on 16 vCPUs (Intel Xeon).", "Our DFT code, r²SCAN DFPT Γ-point phonons with their ground state (24 atoms, 120 k-points): 7.3 min on 16 vCPUs (Intel Xeon).", "pydefect, finite-size charge corrections, 37 runs: 2 to 4 s each on 4 vCPUs (AMD EPYC), summing to 1.7 min.", "Its runs, timed or not, include those on the perfect crystal, and the semilocal search for the defect's structures."]}}